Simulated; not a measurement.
{"formula": "RhPt3Zn4", "space_group": "P4/mmm", "property": "optical response and colour of a metal", "method": {"name": "r²SCAN", "program": "dft", "known_error": "In our tests on 21 metals, its reflectance near 633 nm missed the measured one by 4 percentage points in the median, but by 19 to 28 in copper, TiN and AuAl₂, and in an earlier test by 38 in VN."}, "notes": ["The spectrum is that of independent particles, without local fields or spin–orbit coupling. The free electrons' damping isn't calculated, but taken as 0.1 eV. The transitions between bands are smeared by 0.1 eV, and their lifetimes, which would smooth peaks and dips, are left out.", "A reflectance is a flat surface's at normal incidence, and the colour is that of its mirror reflection in daylight. They and ε are means over polarisations. The film is free-standing and has that mean ε, and the sunlight is AM1.5G. The sphere is far smaller than the wavelength, and a value for a range is a mean over photon energy.", "The lowest plasmon is taken as the first energy at which ε₁ rises through zero with an ε₂ under 2, or under 5 if that zero is sharp. The strongest peak of energy loss can lie far higher. Over 8 eV ε₁ often grazes zero, so the plasmon can be many eV wide, and another zero could have counted. Its energy hasn't been tested against measurement."], "structure": {"cell": {"a": 4.284, "c": 6.039}, "sites": [["Rh", "1a", 0, 0, 0], ["Pt", "1b", 0, 0, 0.5], ["Pt", "1c", 0.5, 0.5, 0], ["Pt", "1d", 0.5, 0.5, 0.5], ["Zn", "4i", 0, 0.5, 0.2457]], "relaxed_in": "r²SCAN", "starting_structure": "a calculated one from the Alexandria database"}, "values": {"unscreened_plasma_energy_of_free_electrons_eV": 5.67, "least_unscreened_plasma_energy_over_polarisations_eV": 5.38, "polarisation_of_plasmon_and_onset": "none, as they are those of the mean ε", "lowest_plasmon_eV": 19.47, "interband_onset_eV": null, "reflectance_percent": {"450 nm": 51, "550 nm": 55, "633 nm": 57, "650 nm": 56}, "permittivity_at_633_nm": {"ε1": -3.1, "ε2": 20}, "interband_ε2": {"0.5 eV": 31, "0.75 eV": 28, "1 eV": 27, "1.25 eV": 26, "1.5 eV": 23, "2 eV": 19, "3 eV": 12, "5 eV": 5.5}, "plasmonic_quality_−ε1/ε2_at_633_nm": 0.16, "colour_CIELAB": {"L*": 79, "a*": 1, "b*": 4, "C*": 4}, "sunlight_absorbed_by_an_opaque_piece_percent": 39, "daylight_through_a_10_nm_film_percent": 26, "width_of_hyperbolic_range_eV": 0.0, "absorption_of_a_small_sphere_in_water_um2_per_um3": {"400 to 700 nm": 18, "700 to 1350 nm": 5.6}, "mean_interband_ε2_from_800_to_2500_nm": 27}, "ground_state": {"method": "r²SCAN", "program": "dft", "energy_above_hull_meV_per_atom": 14, "magnetic_order": "none"}, "notes_on_the_results": {"notes": ["The free electrons' plasma energy is 5.67 eV (5.8 across c and 5.4 along c). The mean ε₁ first rises through zero at 4.48 eV, but with an ε₂ of 5.8 that is too damped to count as a plasmon. The lowest zero that is sharp, or has little loss, is the plasmon at 19.47 eV.", "Up to 8 eV, the mean ε₂ of the transitions between bands has a local peak of 8.2 at 5.5 eV. It is already over 1 at 0.3 eV, the lowest energy that is looked at, so no onset is given. A clear window, in which it stays under 1 just above the plasmon, is looked for only where the plasmon lies under 5 eV.", "At 633 nm, depending on the polarisation, it reflects 56% across c and 58% along c, a contrast of 2 points.", "Between 0.5 and 5 eV, a small sphere of it in water absorbs with its most prominent peak at 4.36 eV, where its cross-section for each volume is 62 μm² per μm³ and ε is −0.72 + 6.1i for the polarisation that absorbs most. The sphere's plasmon needs ε₁ near −3.5 and a small ε₂.", "From 6.06 eV to 6.21 eV, ε₁ is negative for one polarisation and positive for another, and that is the widest of several such stretches. But to count as hyperbolic it has to be larger in size than ε₂ in both, and no such range is 0.05 eV wide. Within that stretch it comes nearest at 6.07 eV, where ε is 0.07 + 6.4i across c and −0.10 + 6.9i along c."]}, "run_times": {"this_property": ["r²SCAN single point with independent-particle optics (8 atoms, 490 k-points, 245-point k-mesh for the optics, 117 bands, k·p interpolation between the k-points): 39 s on 4 vCPUs (AMD EPYC)."]}}